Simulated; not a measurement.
{"formula": "KMnF3", "space_group": "Pnma", "property": "dielectric response", "method": {"name": "r²SCAN+U (U = 1.7 eV on Mn) finite displacements for the vibrations and the Born charges, by forces and Berry phases, and HSE06 perturbation theory for the electronic permittivity, at 0 K, in its magnetic order", "program": "dft", "known_error": "In our tests of this method on magnetic insulators in which HSE06 gave a value, most of them with a U, the electronic permittivity was typically 5% from the measured one (12 crystals, whose mean errors reached 10%), and the static one typically 7% (15, many measured at room temperature, whose mean errors reached 21%)."}, "notes": ["Perturbation theory here doesn't take r²SCAN with spin, so the electronic permittivity is HSE06's, on the same structure.", "The indices and the reflectance, at normal incidence, hold well below the gap and above the vibrations, and the polarisability is by Clausius and Mossotti's relation. A single permittivity is a mean over directions, and the single index and the reflectance follow from the mean electronic permittivity. The principal indices are listed lowest first, and the birefringence is their spread.", "Tensors have x along a and y in the plane of a and b, and a Born tensor is that of the atom at its site's listed position, with a row for each direction of the field. An element's sites are numbered in the structure's order.", "The listed frequencies are harmonic, at Γ and transverse, with each degenerate set given once. Stability away from Γ wasn't calculated.", "The remaining notes are on the crystal's structure and ground state.", "In our tests on five chlorides and bromides, the gap in r²SCAN with a U was up to 1.5 eV too narrow. We have tested no fluoride, whose gap may be several eV too narrow.", "r²SCAN+U can choose the wrong magnetic order, or give one to a crystal that really has none."], "structure": {"cell": {"a": 5.906, "b": 8.368, "c": 5.929}, "sites": [["K", "4c", 0.0136, 0.25, 0.4979], ["Mn", "4a", 0, 0, 0], ["F", "4c", 0.4954, 0.25, 0.5436], ["F", "8d", 0.2277, 0.5224, 0.7277]], "relaxed_in": "r²SCAN+U (U = 1.7 eV on Mn)", "starting_structure": "a calculated one from the Materials Project"}, "values": {"static_permittivity": 8.88, "electronic_permittivity": 2.16, "ionic_permittivity": 6.72, "refractive_index": 1.47, "principal_refractive_indices": [1.47, 1.471, 1.472], "birefringence": 0.002, "reflectance_below_the_gap": 0.036, "electronic_polarisability_Å3_per_formula_unit": 4.89, "static_permittivity_tensor": [[9.66, 0, 0], [0, 8.8, 0], [0, 0, 8.19]], "electronic_permittivity_tensor": [[2.16, 0, 0], [0, 2.16, 0], [0, 0, 2.17]], "born_charges_e": [{"site": "K", "mean": 1.18, "tensor": [[1.18, 0, 0.03], [0, 1.18, 0], [0.03, 0, 1.19]]}, {"site": "Mn", "mean": 2.33, "tensor": [[2.32, -0.01, -0.02], [-0.01, 2.33, -0.03], [0.03, 0.04, 2.34]]}, {"site": "F1", "mean": -1.17, "tensor": [[-0.87, 0, -0.01], [0, -1.74, 0], [0, 0, -0.9]]}, {"site": "F2", "mean": -1.17, "tensor": [[-1.31, 0.01, 0.43], [0.01, -0.89, 0], [0.42, 0, -1.31]]}], "infrared_active_frequencies_cm-1": [83, 89, 97, 111, 119, 122, 135, 137, 146, 159, 169, 171, 183, 185, 187, 192, 256, 258, 275, 279, 314, 395, 398, 400, 402], "permittivity_that_each_adds": [0.19, 0.25, 0.77, 0.69, 1.02, 0.57, 0.09, 0.02, 0.11, 0.02, 0.0, 0.08, 0.11, 0.71, 0.54, 0.69, 0.03, 0.03, 0.0, 0.0, 0.0, 0.0, 0.27, 0.26, 0.26], "other_optical_frequencies_cm-1": [42, 47, 58, 72, 72, 96, 98, 117, 118, 123, 125, 131, 134, 139, 143, 156, 169, 174, 177, 216, 221, 225, 242, 255, 311, 311, 311, 396, 399, 434, 471, 500], "highest_polar_longitudinal_frequency_cm-1": 491}, "measured": ["Measured on KMnF3 (cubic, Pm-3m): electronic permittivity 2.1 (300 K, infrared reflection).", "Measured on KMnF3 (Pm-3m): electronic permittivity 2.07 (infrared reflection).", "Measured on KMnF3 (cubic, Pm-3m): refractive index 1.4464 (at 605 nm, 298 K).", "Measured on KMnF3 (cubic, Pm-3m): refractive index 1.4484 (at 546.1 nm, 298 K).", "Measured on KMnF3 (Pm-3m): static permittivity 9.75.", "Measured on KMnF3 (phase not stated): static permittivity 8.7 (85 K, infrared reflection)."], "ground_state": {"method": "r²SCAN+U", "program": "dft", "energy_above_hull_meV_per_atom": 0, "magnetic_order": "antiferromagnetic"}, "notes_on_the_results": {"notes": ["Of the 6.72 that the ions add to the mean permittivity, 1.02 comes from the vibration at 119 cm⁻¹ (kinetic energy 66% K, 19% F and 15% Mn), 0.77 from that at 97 cm⁻¹ (75% K and 17% F) and 0.71 from that at 185 cm⁻¹ (58% F and 42% Mn). The lowest vibration that adds 0.1 or more is at 83 cm⁻¹ (55% F and 42% Mn), and adds 0.19. The polar vibrations' mean frequency, weighted by what each adds and taken over inverse squares, is 132 cm⁻¹.", "The lowest optical vibration's kinetic energy is 97% F, and the highest one's 100% F.", "The structure's symmetry forbids piezoelectricity.", "For comparison, the crystal was relaxed again and calculated wholly in PBEsol, with a U of 3.9 eV on Mn. Its volume there is 0.1% smaller. Its gap on the k-mesh is then 4.07 eV. That gives a mean electronic permittivity of 2.34 and a static one of 9.95, with the lowest vibration at 46 cm⁻¹. That relaxation, and any run in PBEsol with phonons or Berry phases, count in this record's times, but not in its values."]}, "run_times": {"this_property": ["r²SCAN+U finite-difference Γ-point phonons with their ground state (20 atoms, 36 k-points, spin-polarised): 5.8 min on 16 vCPUs (Intel Xeon).", "r²SCAN+U single point with Berry-phase polarisation, 18 runs (20 atoms, 48 k-points, spin-polarised): 8 to 26 s each on 16 vCPUs, summing to 4.3 min.", "HSE06 single point (20 atoms, 8 k-points, spin-polarised): 30 s on 16 vCPUs (Intel Xeon).", "HSE06 DFPT permittivity and Born charges with their ground state (20 atoms, 8 k-points, further k-points of its own for the field's response, spin-polarised): 9.6 min on 16 vCPUs (Intel Xeon).", "PBEsol+U single point (20 atoms, 36 k-points, spin-polarised): 26 s on 4 vCPUs (Intel Xeon).", "PBEsol+U single point (20 atoms, 150 k-points, spin-polarised): 25 s on 16 vCPUs (Intel Xeon).", "PBEsol+U relaxation (20 atoms, 36 k-points, spin-polarised, 5 steps): 18 s on 16 vCPUs (Intel Xeon).", "PBEsol+U single point with band energies, 2 runs (20 atoms, 150 k-points, spin-polarised): 9 s (bands at 40 k-points) and 65 s (bands at 97 k-points) on 16 vCPUs.", "PBEsol+U DFPT Γ-point phonons, permittivity and Born charges with their ground state (20 atoms, 36 k-points, further k-points of its own for the field's response, spin-polarised): 2.4 min on 16 vCPUs (Intel Xeon).", "Together these used 6.6 vCPU-hours."]}}